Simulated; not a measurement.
{"formula": "Sr3Zn2Bi4", "space_group": "C2/m", "property": "relaxed structure and formation energy", "method": {"name": "r²SCAN+rVV10", "program": "dft", "known_error": "On compounds with a large volume per atom in our tests, it missed measured formation enthalpies by 0.06 eV per atom and volumes by 1.7% on average. Its competing phases and elements may have used any of our builds. Put on one zero, their energies agreed within 0.13 meV per atom in nine of ten, but about one magnetic run in fifty ended in another state."}, "notes": ["The hull is built from a list of measured and predicted phases of these elements, in the same method. Most of those were relaxed by a learned potential and then loosely by DFT, which in a few left the potential's cell as it was.", "Without spin–orbit coupling, which lowers free atoms of Tl, Pb, Bi and Po, the cohesive energy is too high.", "The states at the Fermi level are averaged over about 0.1 eV.", "A label such as Sr1 counts that element's sites, in the structure's order.", "The formation energy is relative to fcc Sr (ferromagnetic in r²SCAN+rVV10, unlike the real metal; the moments lower that metal by about 8 meV per Sr atom), hcp Zn and rhombohedral Bi.", "Our list of phases has no other structure of this formula, so none was compared."], "values": {"formation_energy_eV_per_atom": -0.704, "energy_above_hull_meV_per_atom": 25, "cohesive_energy_eV_per_atom": 2.86, "band_gap_eV": 0.0, "states_at_fermi_level_per_eV_per_atom": 0.17, "unenhanced_sommerfeld_coefficient_mJ_per_K2_per_mol_of_atoms": 0.41, "density_g_per_cm3": 7.26, "volume_Å3_per_atom": 31.23, "magnetic_order": "none", "formation_energy_with_spin_orbit_eV_per_atom": -0.696, "band_gap_with_spin_orbit_eV": 0.0, "states_at_fermi_level_with_spin_orbit_per_eV_per_atom": 0.16, "dimensions_of_bonding": 3, "is_polar": false, "nearest_neighbours_Å": {"Zn–Bi": 2.84, "Sr–Bi": 3.26}, "neighbours": {"Sr1": "6 Bi (4 at 3.26 and 2 at 3.30 Å) and 4 Zn at 3.78 Å", "Sr2": "7 Bi at 3.41 to 3.68 Å and 3 Zn (2 at 3.48 and 1 at 3.61 Å) [1 more Bi at 4.12 Å]", "Zn": "4 Bi (1 at 2.84, 2 at 2.85 and 1 at 2.89 Å), 5 Sr (2 at 3.48, 1 at 3.61 and 2 at 3.78 Å) and 2 Zn at 3.61 Å", "Bi1": "3 Zn (2 at 2.85 and 1 at 2.89 Å) and 4 Sr (1 at 3.30, 2 at 3.41 and 1 at 3.68 Å) [1 more Sr at 4.12 Å]", "Bi2": "1 Zn at 2.84 Å, 1 Bi at 3.01 Å and 6 Sr (2 at 3.26, 2 at 3.50 and 2 at 3.65 Å)"}, "lowest_mixture_of_other_formulas": [{"formula": "Sr2ZnBi2", "space_group": "Ibam", "share_of_atoms": 0.508, "formation_energy_eV_per_atom": -0.861, "structure_is_by_analogy": true}, {"formula": "SrBi2", "space_group": "P2_1/m", "share_of_atoms": 0.362, "formation_energy_eV_per_atom": -0.726, "structure_is_by_analogy": true}, {"formula": "Sr4Zn51", "space_group": "R-3", "share_of_atoms": 0.13, "formation_energy_eV_per_atom": -0.218, "structure_is_from": "the Materials Project"}], "energy_above_that_mixture_meV_per_atom": 25}, "structure": {"cell": {"a": 17.173, "b": 4.723, "c": 7.499, "beta": 112.47}, "sites": [["Sr", "2a", 0, 0, 0], ["Sr", "4i", 0.1398, 0, 0.6088], ["Zn", "4i", 0.3339, 0, 0.031], ["Bi", "4i", 0.208, 0, 0.1988], ["Bi", "4i", 0.4969, 0, 0.6976]], "relaxed_in": "r²SCAN+rVV10", "before_relaxation": {"source": "a calculated one from the Alexandria database", "space_group": "C2/m", "cell": {"a": 17.416, "b": 4.828, "c": 7.533, "beta": 112.71}, "sites": [["Sr", "2a", 0, 0, 0], ["Sr", "4i", 0.1388, 0, 0.6198], ["Zn", "4i", 0.3365, 0, 0.0284], ["Bi", "4i", 0.2092, 0, 0.202], ["Bi", "4i", 0.4928, 0, 0.6968]]}}, "notes_on_the_results": {"notes": ["DFT reaches this structure both by itself and after a learned potential has taken the relaxation's first steps. No distortion of lower symmetry was looked for, except any that an order of spins or orbitals brings, so the crystal may be unstable against one.", "The values with spin–orbit coupling rest on a further run, with no atom moved. All the others leave it out. The coupling's change in the states at the Fermi level is only rough, above all near a band's edge, since its tetrahedra aren't corrected for the bands' curvature.", "No moments survive from a start with parallel spins.", "It has no gap, as the valence and conduction bands overlap, by at least 0.63 eV.", "With spin–orbit coupling it has no gap, as the valence and conduction bands overlap by at least 0.64 eV. Without it there is none, as they overlap by at least 0.63 eV. The two overlaps come from different k-points, so a change in them needn't all be the coupling's."]}, "run_times": {"relaxation_and_ground_state": ["The learned potential PET-MAD, first guess at the structure, which DFT may not use (9 atoms): 12 s on 4 vCPUs (Intel Xeon).", "r²SCAN+rVV10 single point, 5 runs (9 atoms): from 15 s (36 k-points, spin-polarised) to 46 s (392 k-points) on 4 vCPUs, summing to 2.3 min.", "r²SCAN+rVV10 relaxation, 2 runs (9 atoms): 19 s (60 k-points, 5 steps) and 34 s (135 k-points, 7 steps) on 4 vCPUs (Intel Xeon 6975P-C).", "r²SCAN+rVV10 single point with band energies, 3 runs (9 atoms, 160 k-points): from 26 s (bands at 42 k-points) to 56 s (bands at 282 k-points) on 4 vCPUs (Intel Xeon), summing to 1.8 min.", "r²SCAN+rVV10 single point with density of states (9 atoms, 72 k-points, 576-point k-mesh for the density of states): 7 s on 16 vCPUs (AMD EPYC).", "r²SCAN+rVV10+SOC single point with density of states (9 atoms, 72 k-points, 576-point k-mesh for the density of states): 4 s on one H100 GPU.", "r²SCAN+rVV10+SOC single point with band energies (9 atoms, 72 k-points, bands at 12 k-points): 16 s on 16 vCPUs (AMD EPYC).", "Together these used 27 vCPU-minutes and 4 s of an H100."]}}